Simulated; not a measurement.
{"subject": "A step of wet etching: the Si–O bond of Si(OSiH₃)(OH)₂–OSiH₃, attacked in water by OH⁻, with 6 further water molecules", "context": "The cluster is a free molecule that stands for one site of SiO₂, with no lattice to hold it. The etchant is met in TMAH, KOH and ammonia baths. Clusters and etchants are crossed systematically, so this needn't be a workable etch, and one step's rate isn't a film's etch rate.", "cluster_smiles": "O[Si:1](O)(O[SiH3])[O:2][SiH3]", "etchant_smiles": "[OH-:3]", "numbered_atoms": "1 is the centre, 2 leaves it, and 3 or an atom like it attacks. Protons on N, O, S and halogens are free to move, so the names are of the starting forms.", "total_charge": -1, "method": {"search": "A learned potential (OrbMol-v2), with a correction for the solvent that we fitted to DFT, searched at random for the complexes, intermediates and saddles, with protons passing directly or by way of the other molecules. It kept only paths on which the named etchant breaks the named bond, though a water may bind the centre too, and which leave the cluster's other bonds whole. So an attack by another of the molecules, on another bond or on a capping group may be faster. Most of that search ran on a quicker network that we taught to copy the potential, which then refined the lowest. All structures are closed shells, so no path by way of radicals, or of the solid's own electrons and holes, was searched.", "structures_and_vibrations": "B3LYP-D4 in PySCF, in a C-PCM continuum of water with SMD's radii (but at least 2 Å for metals), then converged the lowest candidates, followed each saddle downhill to both its ends by relaxations in short steps, and gave the vibrations, by differences of its forces. Its basis is def2-SVP on H to F, and def2-TZVP on heavier atoms without the main groups' f functions, with diffuse functions on N, chalcogens and halogens. Every structure, vibration and energy here is from DFT or beyond. ", "energies": "Final energies are single points by PySCF, in the def2-TZVPD basis with density fitting, in SMD's continuum of water at 25 °C, with SMD18's radii for Br and I and at least 2 Å for each metal. Elements past Kr have def2's scalar-relativistic core potentials, and there is no other relativity, no spin–orbit coupling and no counterpoise correction. The second continuum is C-PCM, with 1.2 times the van der Waals radii (1.32 Å for H, and at least 2.4 Å for metals) and no surface tensions. The values in a vacuum are on the same structures. There most ions with two or more negative charges don't bind their last electrons, which only the basis holds in. CCSD(T) is a composite estimate of its basis limit in a vacuum, with ωB97M-V's solvation energy added: Hartree–Fock in quadruple zeta, MP2's correlation extrapolated from triple and quadruple zeta (both by PySCF), and Psi4's DLPNO-CCSD(T) less its local MP2 in triple zeta, with its normal cut-offs, but for a tight one on pairs and looser ones on triples. The bases are jun-cc-pV(n+d)Z for H, B to F and Al to Cl, cc-pwCVnZ for the d block, and aug-cc-pwCVnZ less its highest diffuse shell for the heavier p block, with core potentials from Cu on. The d block's outer cores and the heavier p block's d shells are correlated, and other cores are frozen. On 14 small reactions of ours, the local approximation was 0.014 eV (0.6% of their mean size) from canonical CCSD(T) on average, and at most 0.04 eV (3%), and bound every complex a little too weakly.", "charges_and_bond_orders": "Charges, Wiberg's bond orders (both in intrinsic atomic orbitals) and frontier levels are ωB97M-V's in SMD. Atoms are numbered by their lines in that point's own structure, and angles are in degrees.", "free_energies": "A free energy adds to each method's energy the zero-point and thermal terms of a rigid rotor and harmonic oscillator, with Grimme's free-rotor entropy for soft modes, at 1 mol/L. Each state is the lowest arrangement that was found for it, with no symmetry number or entropy of conformers, so values are for one bond. Changes of conformer and of hydrogen bonds, the moves of protons away from an intermediate's centre or within the reactants' and products' complexes, and a metal's uptake of water are all taken to be fast.", "barriers_and_rates": "The barrier is the largest rise in free energy along the path, from the separate reactants, their complex, or any intermediate that is reached before that rise's top. B3LYP-D4, with estimated thermal terms, judges which minima off the path are so reached. But where such a minimum seemed deep enough to raise the barrier, and its way in lay within about 30 kJ/mol of that top, ωB97M-V at 25 °C settles it for all methods. Every method's barrier is along the path that is lowest by ωB97M-V, which needn't be its own lowest. Rates are Eyring's, with no tunnelling or recrossing. The continuum is that of pure water at 25 °C at every temperature, which is a rough stand-in for a hot or concentrated bath, and its own entropy is counted in the energy. Bringing molecules together costs a gas's entropy here, so a barrier from the separate reactants probably grows too fast with temperature, by roughly 15 kJ/mol in 100 K, and these rates give no reliable activation energy."}, "known_errors": "These calculations missed their check against measurements, in every method. On 31 measured rates of molecules in water, ωB97M-V's barriers are 13 kJ/mol (17%) off on average, which is over a hundredfold in rate. It orders 49 of 53 clearly different pairs of molecules' rates rightly, but its differences are about as far off as the measured ones are large. Against 19 etch rates of Si, Ge and their compounds, each taken as one site's barrier, it's 27 kJ/mol (30%) off, and orders only 16 of 21 clear pairs rightly, so it doesn't predict selectivities. Its 22 activation energies are 30 kJ/mol (51%) too low on average. No molecule tested an oxidation, fluoride's attack on Si, or any bond of Si or Ge but Si–O, and nothing tested HfO₂, ZrO₂, a low-k film or any III–V compound but AlN. For Si–O bonds, ωB97M-V's barriers are 13 kJ/mol (19%) too high on average for four methylsiloxanes with H₃O⁺ and OH⁻, but 30 (30%) too low against six etch rates of silica. Water's own path also runs in such a bath, so a barrier above water's doesn't mean that this etchant slows the step. In our own tests, three new searches in place of the one, with an earlier and less thorough way of following them up, moved 102 barriers by 4 kJ/mol (6%) on average, 13 of them by over 10, and by at most 26. Converging and vibrating the structures again in a triple-zeta basis on every atom moved 21 smaller cases' barriers by 1.2 kJ/mol (1.4%) on average, and by at most 4. The forces leave out the grid's response. Adding it, on a finer grid, moved 34 structures' free energies by 0.3 kJ/mol on average (0.4% of a typical barrier), and by at most 3.", "separate_reactants": {"about": "The zero of every level is the cluster alone at 1 mol/L, and the etchant together with its waters at 1 mol/L, each in the continuum. The etchant's waters are arranged as in a further search, for forms with fewer hydrogen bonds, whose softer vibrations lower the free energy. ", "cluster": {"centre": "Si2", "centre's_charge": 1.96, "centre's_neighbours": [{"atoms": "Si2–O6", "group": "O(Si), which leaves", "length_ang": 1.619, "bond_order": 0.73, "charge": -1.02, "hydrogen_bonds_accepted": 0}, {"atoms": "Si2–O1", "group": "OH", "length_ang": 1.633, "bond_order": 0.76, "charge": -0.91, "hydrogen_bonds_accepted": 0, "angle_from_the_leaving_atom": 105}, {"atoms": "Si2–O3", "group": "OH", "length_ang": 1.636, "bond_order": 0.75, "charge": -0.91, "hydrogen_bonds_accepted": 0, "angle_from_the_leaving_atom": 112}, {"atoms": "Si2–O4", "group": "O(Si)", "length_ang": 1.619, "bond_order": 0.72, "charge": -1.02, "hydrogen_bonds_accepted": 0, "angle_from_the_leaving_atom": 111}], "highest_filled_eV": -11.099, "lowest_empty_eV": 0.637, "imaginary_modes_counted_as_real_per_cm": ["16i"]}, "etchant_with_its_waters": {"molecules": "OH⁻ + 6 H₂O", "highest_filled_eV": -10.06}}, "mechanism": "associative: the centre takes a new group, and the bond breaks afterwards", "lowest_path_found": [{"point": "the reactants' complex", "molecules": "Si₃H₇O₄⁻ + 7 H₂O", "free_energy_at_25_C_kJ_per_mol": {"ωB97M-V": -18.4, "PBE0-D3(BJ)": -22.0, "r²SCAN-D4": -24.4, "LC-ωPBE-D3(BJ)": -12.0, "ωB97M-V in C-PCM": -22.1}, "energy_without_thermal_terms_by_ωB97M-V_kJ_per_mol": -107.2, "centre": "Si2", "centre's_charge": 1.87, "centre's_neighbours": [{"atoms": "Si2–O6", "group": "O(Si), which leaves", "length_ang": 1.646, "bond_order": 0.69, "charge": -1.02, "hydrogen_bonds_accepted": 0}, {"atoms": "Si2–O1", "group": "OH", "length_ang": 1.651, "bond_order": 0.72, "charge": -0.92, "hydrogen_bonds_accepted": 1, "angle_from_the_leaving_atom": 104}, {"atoms": "Si2–O3", "group": "O", "length_ang": 1.59, "bond_order": 0.92, "charge": -1.04, "hydrogen_bonds_accepted": 3, "angle_from_the_leaving_atom": 113}, {"atoms": "Si2–O4", "group": "O(Si)", "length_ang": 1.648, "bond_order": 0.69, "charge": -1.02, "hydrogen_bonds_accepted": 0, "angle_from_the_leaving_atom": 106}]}, {"point": "saddle 1", "what": "Between the two ends of its descents, Si2–O14 forms and H16 moves from O14 to O3.", "unstable_mode_per_cm": "190i", "that_mode_mostly_changes": ["Si2–O14"], "free_energy_at_25_C_kJ_per_mol": {"ωB97M-V": 47.5, "PBE0-D3(BJ)": 49.5, "r²SCAN-D4": 42.5, "LC-ωPBE-D3(BJ)": 56.4, "ωB97M-V in C-PCM": 41.0}, "energy_without_thermal_terms_by_ωB97M-V_kJ_per_mol": -50.3, "centre": "Si2", "centre's_charge": 1.89, "centre's_neighbours": [{"atoms": "Si2–O6", "group": "O(Si), which leaves", "length_ang": 1.678, "bond_order": 0.63, "charge": -1.01, "hydrogen_bonds_accepted": 1}, {"atoms": "Si2–O1", "group": "OH", "length_ang": 1.643, "bond_order": 0.74, "charge": -0.89, "hydrogen_bonds_accepted": 1, "angle_from_the_leaving_atom": 99}, {"atoms": "Si2–O3", "group": "OH", "length_ang": 1.654, "bond_order": 0.72, "charge": -0.88, "hydrogen_bonds_accepted": 1, "angle_from_the_leaving_atom": 97}, {"atoms": "Si2–O4", "group": "O(Si)", "length_ang": 1.636, "bond_order": 0.71, "charge": -1.01, "hydrogen_bonds_accepted": 0, "angle_from_the_leaving_atom": 100}, {"atoms": "Si2–O14", "group": "OH", "length_ang": 2.398, "bond_order": 0.2, "charge": -0.9, "hydrogen_bonds_accepted": 2, "angle_from_the_leaving_atom": 174}]}, {"point": "intermediate 1", "what": "an adduct", "molecules": "Si₃H₉O₅⁻ + 6 H₂O", "free_energy_at_25_C_kJ_per_mol": {"ωB97M-V": 6.8, "PBE0-D3(BJ)": 11.6, "r²SCAN-D4": 6.5, "LC-ωPBE-D3(BJ)": 12.6, "ωB97M-V in C-PCM": 4.0}, "energy_without_thermal_terms_by_ωB97M-V_kJ_per_mol": -90.7, "centre": "Si2", "centre's_charge": 1.85, "centre's_neighbours": [{"atoms": "Si2–O6", "group": "O(Si), which leaves", "length_ang": 1.799, "bond_order": 0.51, "charge": -1.01, "hydrogen_bonds_accepted": 1}, {"atoms": "Si2–O1", "group": "OH", "length_ang": 1.693, "bond_order": 0.67, "charge": -0.88, "hydrogen_bonds_accepted": 1, "angle_from_the_leaving_atom": 89}, {"atoms": "Si2–O3", "group": "OH", "length_ang": 1.766, "bond_order": 0.55, "charge": -0.85, "hydrogen_bonds_accepted": 2, "angle_from_the_leaving_atom": 175}, {"atoms": "Si2–O4", "group": "O(Si)", "length_ang": 1.675, "bond_order": 0.64, "charge": -1.01, "hydrogen_bonds_accepted": 0, "angle_from_the_leaving_atom": 90}, {"atoms": "Si2–O14", "group": "OH", "length_ang": 1.69, "bond_order": 0.67, "charge": -0.88, "hydrogen_bonds_accepted": 1, "angle_from_the_leaving_atom": 89}]}, {"point": "saddle 2", "what": "Between the two ends of its descents, Si2–O6 breaks.", "unstable_mode_per_cm": "208i", "that_mode_mostly_changes": ["Si2–O6"], "free_energy_at_25_C_kJ_per_mol": {"ωB97M-V": 31.8, "PBE0-D3(BJ)": 36.4, "r²SCAN-D4": 29.5, "LC-ωPBE-D3(BJ)": 43.3, "ωB97M-V in C-PCM": 27.5}, "energy_without_thermal_terms_by_ωB97M-V_kJ_per_mol": -63.7, "centre": "Si2", "centre's_charge": 1.89, "centre's_neighbours": [{"atoms": "Si2–O6", "group": "O(Si), which leaves", "length_ang": 2.302, "bond_order": 0.22, "charge": -1.05, "hydrogen_bonds_accepted": 1}, {"atoms": "Si2–O1", "group": "OH", "length_ang": 1.662, "bond_order": 0.71, "charge": -0.88, "hydrogen_bonds_accepted": 1, "angle_from_the_leaving_atom": 78}, {"atoms": "Si2–O3", "group": "OH", "length_ang": 1.667, "bond_order": 0.7, "charge": -0.95, "hydrogen_bonds_accepted": 0, "angle_from_the_leaving_atom": 176}, {"atoms": "Si2–O4", "group": "O(Si)", "length_ang": 1.638, "bond_order": 0.69, "charge": -1.01, "hydrogen_bonds_accepted": 0, "angle_from_the_leaving_atom": 84}, {"atoms": "Si2–O14", "group": "OH", "length_ang": 1.664, "bond_order": 0.7, "charge": -0.88, "hydrogen_bonds_accepted": 1, "angle_from_the_leaving_atom": 78}]}, {"point": "the products' complex", "molecules": "Si₂H₆O₄ + SiH₃O⁻ + 6 H₂O", "free_energy_at_25_C_kJ_per_mol": {"ωB97M-V": -8.7, "PBE0-D3(BJ)": -17.7, "r²SCAN-D4": -20.7, "LC-ωPBE-D3(BJ)": -4.3, "ωB97M-V in C-PCM": -16.5}, "energy_without_thermal_terms_by_ωB97M-V_kJ_per_mol": -99.8, "centre": "Si2", "centre's_charge": 1.92, "centre's_neighbours": [{"atoms": "Si2–O6", "group": "O(Si), which leaves", "length_ang": 3.535, "bond_order": 0, "charge": -1.02, "hydrogen_bonds_accepted": 3}, {"atoms": "Si2–O1", "group": "OH", "length_ang": 1.632, "bond_order": 0.76, "charge": -0.93, "hydrogen_bonds_accepted": 1}, {"atoms": "Si2–O3", "group": "OH", "length_ang": 1.626, "bond_order": 0.78, "charge": -0.93, "hydrogen_bonds_accepted": 0}, {"atoms": "Si2–O4", "group": "O(Si)", "length_ang": 1.632, "bond_order": 0.71, "charge": -1.02, "hydrogen_bonds_accepted": 0}, {"atoms": "Si2–O14", "group": "OH", "length_ang": 1.643, "bond_order": 0.73, "charge": -0.92, "hydrogen_bonds_accepted": 1}]}], "barrier": {"at_25_C_kJ_per_mol": {"ωB97M-V": 65.9, "PBE0-D3(BJ)": 71.5, "r²SCAN-D4": 66.9, "LC-ωPBE-D3(BJ)": 68.4, "ωB97M-V in C-PCM": 63.1}, "range_over_the_methods_kJ_per_mol": 8.4, "that_range_as_percent_of_ωB97M-V's_barrier": 13, "by_ωB97M-V_it_runs": "from the reactants' complex to saddle 1", "its_parts_by_ωB97M-V_kJ_per_mol": {"energy_in_a_vacuum": 52.3, "the_continuum": 4.6, "zero_point_energy": 0.9, "thermal_enthalpy": -5.1, "minus_T_times_entropy": 13.2}, "the_same_rise_by_the_structures'_B3LYP-D4_kJ_per_mol": 78.9}, "rates": [{"celsius": 25, "barrier_by_ωB97M-V_kJ_per_mol": 65.9, "log10_of_the_rate_per_second_with_1_mol_per_L_of_etchant": {"ωB97M-V": 1.3, "PBE0-D3(BJ)": 0.3, "r²SCAN-D4": 1.1, "LC-ωPBE-D3(BJ)": 0.8, "ωB97M-V in C-PCM": 1.7}, "log10_of_the_dilute_rate_constant_from_the_separate_reactants_by_ωB97M-V_L_per_mol_s": 4.5}, {"celsius": 80, "barrier_by_ωB97M-V_kJ_per_mol": 67.7, "log10_of_the_rate_per_second_with_1_mol_per_L_of_etchant": {"ωB97M-V": 2.9, "PBE0-D3(BJ)": 2.0, "r²SCAN-D4": 2.7, "LC-ωPBE-D3(BJ)": 2.4, "ωB97M-V in C-PCM": 3.3}}], "net_reaction": {"about": "That bond's reaction with the neutral reagent, between separate molecules in the continuum with no explicit water, each at 1 mol/L but for water, which is pure. Against eight measured equilibria, ωB97M-V's net reactions are 28 kJ/mol (109%) too favourable for the four in which HF replaces a borate's OH, and 6 (47%) off on average for the rest.", "smiles": "O + O[Si](O)(O[SiH3])O[SiH3] >> O[SiH3] + O[Si](O)(O)O[SiH3]", "free_energy_at_25_C_kJ_per_mol": {"ωB97M-V": 6.2, "PBE0-D3(BJ)": 7.0, "r²SCAN-D4": 5.2, "LC-ωPBE-D3(BJ)": 8.9, "CCSD(T)": 8.4, "ωB97M-V in C-PCM": 6.6}, "energy_without_thermal_terms_by_ωB97M-V_kJ_per_mol": 19.2}, "other_saddles_or_held_points": {"about": "These are the structures' own B3LYP-D4 energies, with no thermal terms, above the reactants' complex. None is on the paths above.", "list": [{"between": ["the reactants' complex", "an adduct"], "is_a_saddle": true, "energy_kJ_per_mol": 91.0, "changing_bonds_ang": ["O–H 1.06", "Si–O 2.13", "O–H 1.45"]}, {"between": ["intermediate 1", "an adduct"], "is_a_saddle": true, "energy_kJ_per_mol": 93.6, "changing_bonds_ang": ["O–H 1.29", "O–H 1.14", "O–H 1.29", "O–H 1.14"]}]}, "starts_in_the_search": 9469, "series": ["Si–OSiH₃, with OH or OSiH₃ on the centre, in which what changes is the number of OSiH₃ groups on the centre", "Si(OSiH₃)–OSiH₃, with OH or F on the centre, in which what changes is the number of F groups on the centre", "Si(OSiH₃)(OH)₂–OSiH₃ with each etchant"], "structures_ang": {"the separate cluster": ["O -2.441 0.734 0.450", "Si -0.810 0.674 0.385", "O -0.113 2.071 0.872", "O -0.294 0.429 -1.129", "Si 0.935 0.482 -2.228", "O -0.396 -0.566 1.340", "Si 0.429 -1.984 1.510", "H -2.897 1.464 0.005", "H -0.295 2.407 1.763", "H 0.892 1.777 -2.947", "H 2.237 0.339 -1.533", "H 0.745 -0.633 -3.183", "H 1.373 -1.848 2.644", "H 1.174 -2.278 0.263", "H -0.540 -3.069 1.789"], "the reactants' complex": ["O -1.118 -0.987 1.242", "Si -0.488 -1.394 -0.229", "O 0.280 -0.207 -0.958", "O -1.722 -1.986 -1.146", "Si -2.341 -1.960 -2.668", "O 0.494 -2.672 0.103", "Si 2.080 -3.103 0.117", "O 0.772 3.474 0.668", "O -2.335 1.433 1.278", "O 2.188 1.004 0.508", "O -0.395 2.443 3.014", "O 1.390 -0.776 -3.311", "O 0.983 0.095 2.837", "O -0.956 2.101 -1.035", "H -1.634 -0.135 1.271", "H -0.487 1.208 -1.090", "H -3.759 -2.384 -2.593", "H -1.598 -2.898 -3.545", "H -2.264 -0.595 -3.243", "H 2.155 -4.561 0.372", "H 2.808 -2.378 1.187", "H 2.714 -2.798 -1.191", "H 0.141 3.116 0.005", "H -1.765 1.863 1.954", "H -1.981 1.765 0.420", "H 1.522 0.535 -0.069", "H 1.838 1.920 0.558", "H -0.473 2.809 3.907", "H 0.131 1.604 3.097", "H 0.980 -0.562 -2.424", "H 1.993 -1.511 -3.123", "H 0.253 -0.398 2.404", "H 1.530 0.398 2.070", "H -1.299 2.291 -1.920", "H 0.365 3.246 1.532"], "saddle 1": ["O -0.564 -0.418 1.084", "Si -0.255 -0.689 -0.506", "O 0.690 0.365 -1.361", "O -1.432 -1.472 -1.331", "Si -3.020 -1.364 -1.745", "O 0.873 -1.921 -0.355", "Si 0.850 -3.519 -0.758", "O -2.883 1.013 1.495", "O -0.458 3.345 0.226", "O 2.018 2.751 1.290", "O 3.098 -1.143 1.269", "O 3.271 1.010 -0.541", "O 1.440 0.498 2.800", "O -1.676 1.229 -0.738", "H -1.376 0.091 1.326", "H 0.188 1.189 -1.492", "H -3.398 -2.680 -2.315", "H -3.239 -0.319 -2.772", "H -3.867 -1.089 -0.561", "H 2.136 -4.099 -0.304", "H 0.722 -3.699 -2.225", "H -0.268 -4.225 -0.084", "H -3.614 0.380 1.434", "H -0.944 2.556 -0.183", "H -0.387 3.997 -0.486", "H 2.508 2.229 0.613", "H 1.146 2.959 0.872", "H 2.382 -1.498 0.703", "H 2.607 -0.592 1.924", "H 3.402 0.272 0.096", "H 2.401 0.788 -0.941", "H 0.689 0.150 2.270", "H 1.653 1.352 2.351", "H -2.111 1.385 -1.588", "H -2.581 1.170 0.533"], "intermediate 1": ["O 1.340 1.134 -0.082", "Si 0.514 -0.202 0.548", "O -0.534 0.881 1.468", "O 1.188 -0.918 1.905", "Si 0.886 -1.260 3.474", "O 1.492 -1.283 -0.508", "Si 2.499 -2.496 -0.070", "O 1.069 -0.764 -3.141", "O -0.714 1.362 -3.400", "O -2.743 0.440 -1.727", "O -2.338 2.505 0.134", "O -2.742 -0.147 2.696", "O -0.041 3.154 -1.356", "O -0.896 -0.866 -0.107", "H 2.061 0.871 -0.673", "H -0.049 1.500 2.032", "H -0.261 -2.194 3.602", "H 2.097 -1.906 4.037", "H 0.591 -0.033 4.257", "H 3.009 -3.113 -1.324", "H 3.673 -2.022 0.708", "H 1.816 -3.560 0.711", "H 1.262 -0.967 -2.189", "H -0.056 0.633 -3.305", "H -2.108 0.760 -2.411", "H 1.931 -0.564 -3.533", "H -0.432 2.045 -2.748", "H -2.657 1.875 -0.550", "H -1.721 1.946 0.666", "H -2.961 -0.943 2.191", "H -1.934 0.211 2.251", "H -0.899 3.100 -0.877", "H 0.511 2.490 -0.880", "H -2.162 -0.059 -1.110", "H -0.693 -1.610 -0.691"], "saddle 2": ["O 1.084 1.120 0.747", "Si 0.058 -0.084 1.255", "O -1.075 0.827 2.070", "O 0.625 -1.013 2.479", "Si 0.291 -1.454 4.022", "O 1.578 -1.257 -0.015", "Si 2.494 -2.433 0.600", "O 1.308 -0.499 -2.479", "O -0.181 1.835 -2.763", "O -2.406 0.616 -1.670", "O -2.540 2.496 0.340", "O -1.105 -1.628 -3.309", "O 0.019 3.382 -0.428", "O -0.936 -0.848 0.161", "H 1.800 0.723 0.221", "H -1.629 1.430 1.530", "H 1.251 -2.515 4.404", "H 0.443 -0.302 4.944", "H -1.092 -1.982 4.131", "H 1.708 -3.563 1.183", "H 3.359 -3.041 -0.460", "H 3.427 -1.971 1.673", "H 1.486 -0.823 -1.533", "H 0.433 1.074 -2.639", "H -1.663 1.085 -2.126", "H 2.124 -0.645 -2.978", "H -0.025 2.431 -1.995", "H -2.683 1.880 -0.421", "H -3.400 2.901 0.529", "H -0.225 -1.271 -3.050", "H -1.733 -1.004 -2.905", "H -0.918 3.272 -0.159", "H 0.471 2.644 0.043", "H -1.947 0.057 -1.003", "H -0.401 -1.437 -0.399"], "the products' complex": ["O 0.301 0.685 0.815", "Si -1.211 0.241 1.236", "O -2.119 1.554 1.544", "O -1.178 -0.646 2.606", "Si -0.237 -1.536 3.621", "O 1.741 -1.228 -0.038", "Si 2.988 -1.797 0.821", "O 0.238 1.489 -3.032", "O -0.368 -2.690 -0.606", "O -2.347 0.941 -2.269", "O -2.408 3.114 -0.653", "O 1.901 -0.665 -2.614", "O 0.432 3.021 -0.688", "O -1.929 -0.629 0.041", "H 0.923 -0.062 0.465", "H -2.287 2.183 0.797", "H 0.395 -2.655 2.880", "H 0.821 -0.686 4.219", "H -1.108 -2.075 4.691", "H 2.874 -3.265 1.078", "H 4.295 -1.587 0.128", "H 3.098 -1.136 2.156", "H 0.842 0.719 -2.889", "H -0.448 -3.397 0.051", "H 0.489 -2.212 -0.381", "H 0.396 2.077 -2.258", "H -1.424 1.066 -2.603", "H -2.506 2.396 -1.336", "H -3.145 3.728 -0.786", "H 1.890 -0.878 -1.632", "H 2.819 -0.429 -2.812", "H 0.465 2.222 -0.113", "H -0.514 3.273 -0.675", "H -2.251 0.314 -1.519", "H -1.431 -1.449 -0.245"]}, "run_times": ["search by a learned potential (OrbMol-v2) plus a model of solvation (35 atoms): 689 s on 32 vCPUs (AMD EPYC).", "convergence of saddles, with the descents to their ends, by B3LYP-D4 in C-PCM water, in PySCF, 4 runs (35 atoms): 916 to 1,341 s each on 16 vCPUs (AMD EPYC).", "relaxation of the lowest candidates by B3LYP-D4 in C-PCM water, in PySCF, 3 runs (35 atoms): 580 to 854 s each on 16 vCPUs (AMD EPYC, Intel Xeon).", "vibrations by B3LYP-D4 in C-PCM water, in PySCF, 5 runs (35 atoms): 1,111 to 1,501 s each on 32 vCPUs (AMD EPYC, Intel Xeon).", "def2-TZVPD single points in PySCF, in four functionals in SMD water, and in ωB97M-V also in C-PCM and a vacuum, 7 runs (35 atoms): 825 to 1,237 s each on 8 vCPUs (AMD EPYC, Intel Xeon).", "search by a learned potential (OrbMol-v2) plus a model of solvation, 3 runs (12 to 20 atoms): 74 to 803 s each on 16 vCPUs (AMD EPYC).", "relaxation of the lowest candidates by B3LYP-D4 in C-PCM water, in PySCF, 5 runs (3 to 20 atoms): 17 to 315 s each on 4 vCPUs (AMD EPYC, Intel Xeon).", "vibrations by B3LYP-D4 in C-PCM water, in PySCF, 2 runs (15 to 20 atoms): 145 to 323 s each on 16 vCPUs (AMD EPYC).", "search by a learned potential (OrbMol-v2) plus a model of solvation, 2 runs (3 to 6 atoms): 10 to 18 s each on 4 vCPUs (AMD EPYC).", "vibrations by B3LYP-D4 in C-PCM water, in PySCF, 3 runs (3 to 12 atoms): 7 to 177 s each on 4 vCPUs (AMD EPYC).", "def2-TZVPD single points in PySCF, in four functionals in SMD water, and in ωB97M-V also in C-PCM and a vacuum, 5 runs (3 to 20 atoms): 18 to 290 s each on 4 vCPUs (AMD EPYC)."]}